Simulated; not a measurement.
{"material": "amorphous SiO₂/largely crystalline HfO₂ with an oxide layer of 50% Nb and 50% P", "family": "dipole layers between amorphous silica and largely crystalline hafnia", "design": {"dopant": "P", "codopant": "Nb", "share": 50}, "added_cations_1e14_per_cm2": {"Nb": 3.63, "P": 3.63}, "method": "Learned potentials made this structure. NEP89 quenched the two films, and PET-MAD relaxed them, and then, with every mass set to 25 u, melted the middle of the stack at 5000 K, held it at 3200 K for 4.5 ps, cooled it to 1400 K in 9 ps and then to 100 K, and relaxed it. r²SCAN at 500 eV (PAW, Γ point, dipole correction) then relaxed it for up to 12 steps, towards 0.12 eV/Å. Atoms tagged 0 stayed where the potentials put them, and those tagged 2 moved as one body. The undoped stacks' and crystalline oxides' values were calculated beforehand in the DFT code, with the same PAW files. A threshold shift is the vacuum step of a blank, which is the same stack with a layer of HfO₂, less this stack's. In trials with P alone, no chain of bonds joined the silica to the hafnia in 3 of 16 cells. The shift of such a cell is that of two separate faces with the oxide between them, and not of a bonded gate stack.", "check_against_measurements": "This method missed its check: for six elements, differences between mean shifts were 0.32 V off, where 0.25 was allowed and predicting no change gives 0.44. That supports a large change's direction, and not its size. The other quantities are unchecked. No measured shift was compared for Nb. No measured shift was compared for P.", "limits": "There is no silicon channel, gate metal or fixed charge, and the layer was put at the interface by hand. The potentials have no explicit long-range electrostatics. PET-MAD's energies favour large dipoles more than r²SCAN's do, so it probably exaggerates differences between layers. The slab's free faces can set its gap. The melt's height is fixed by an assumed volume for each oxide, which the added thickness mostly repeats.", "note": "This is one small glass. Its step scatters from glass to glass by 0.6 to 1.2 V, depending on the layer, so only the mean of many is a prediction. A state's shares are as the DFT code divides it among the atoms, and another division would give other shares.", "zero_of_the_shifts": "The blank only adds HfO₂ to HfO₂, which should shift nothing, yet its vacuum step lies 0.26 ± 0.05 V from that of the stack with no layer, for an unknown cause. So the zero of these shifts is unsure by about that much, and those from the blank were mostly more negative than the measured ones.", "threshold_shift_of_all_cells_V": {"mean": -0.368, "standard_error": 0.099, "cells": 125, "mean_from_the_stack_with_no_layer": -0.098}, "r2SCAN": {"vacuum_step_hafnia_less_silica_eV": -1.008, "slab_gap_eV": 3.269, "highest_filled_state_shares": {"O": 0.95, "Si": 0.0, "Hf": 0.05, "Nb": 0.0, "P": 0.0}, "lowest_empty_state_shares": {"O": 0.29, "Si": 0.0, "Hf": 0.03, "Nb": 0.66, "P": 0.02}, "threshold_shift_V": -0.008, "largest_force_left_eV_per_angstrom": 0.056, "dopants": {"Nb": {"effective_coordination_number": 4.86, "oxygen_bond_angstrom": 1.936, "share_of_its_oxygens_on_Si": 0.33, "share_of_its_oxygens_on_Hf": 0.62}, "P": {"effective_coordination_number": 3.92, "oxygen_bond_angstrom": 1.532, "share_of_its_oxygens_on_Si": 0.38, "share_of_its_oxygens_on_Hf": 0.38}}, "Si_O_Si_bridges": 41, "oxygens_on_one_Si": 14, "O_O_bonds": 0}, "structure_from_the_learned_potentials": {"cell_angstrom": [10.5, 10.5, 30.0], "elements": "O Si O O O Si Si Si Si O O Si O O O O Si O O O O O O Si O Si O O O O O Si O O O O Si O O Si O O Si O Si Si O O O Si Si Si Si O Si Si O Si O O O Si Si O O O O O O O O O O Hf O O O Hf Hf Hf O O O Hf O O O O Hf Hf Hf Hf O Hf Hf O O O O O Hf Hf O O O Hf Hf Hf O O O O O O O Hf O O O O O O O Hf O O Hf Hf Hf O O Hf O O O O Hf O O O O O O Hf O O O Nb O Nb O O Nb O P O P O O O O O P O O O O O O O Nb P", "tags": "1001110111111100000110001101011101111010101110000101000111010000011100012222111221212111111121221122212122212222111211122112121221112211221122121111111111111111111111111111", "positions_angstrom": [[5.052, 1.64, 11.464], [4.524, 10.298, 5.83], [1.972, 4.996, 6.376], [3.412, 0.116, 9.851], [0.546, 5.706, 13.075], [1.818, 0.813, 13.672], [3.104, 3.962, 6.947], [0.693, 6.097, 14.651], [5.56, 8.394, 11.229], [0.021, 7.949, 10.896], [1.215, 4.983, 15.763], [1.626, 4.837, 12.243], [2.758, 0.886, 12.359], [7.576, 2.401, 9.71], [4.598, 0.019, 7.468], [3.506, 0.895, 5.167], [0.924, 6.164, 6.842], [7.426, 4.479, 6.224], [9.435, 8.549, 8.54], [2.071, 2.005, 14.787], [7.125, 7.989, 11.379], [1.912, 10.171, 6.772], [0.801, 6.593, 8.411], [9.848, 1.529, 6.175], [8.283, 5.632, 12.751], [7.012, 4.69, 12.405], [3.828, 8.836, 5.606], [7.551, 0.92, 11.891], [4.62, 3.964, 6.28], [1.604, 2.467, 17.3], [1.799, 4.947, 10.634], [10.168, 7.346, 9.392], [3.237, 8.404, 8.125], [2.933, 2.599, 10.244], [5.704, 5.498, 12.933], [3.053, 5.297, 12.889], [3.536, 1.283, 10.98], [7.57, 10.186, 7.424], [6.718, 3.178, 12.922], [2.565, 8.672, 6.65], [9.271, 8.088, 13.401], [9.697, 3.078, 6.581], [6.277, 1.687, 12.524], [4.462, 7.224, 11.471], [4.391, 5.712, 12.041], [2.15, 1.126, 6.05], [9.974, 0.565, 7.488], [9.91, 5.659, 6.458], [6.497, 2.114, 6.811], [3.101, 4.183, 9.956], [7.138, 0.727, 6.24], [8.443, 1.436, 10.654], [8.919, 4.444, 6.929], [8.658, 4.427, 8.548], [4.135, 9.626, 8.753], [7.364, 3.985, 9.4], [5.313, 9.001, 9.735], [1.425, 8.803, 15.499], [6.092, 4.233, 8.426], [7.922, 9.627, 16.668], [2.488, 2.455, 6.946], [8.942, 10.105, 8.306], [6.124, 3.7, 6.882], [1.508, 7.546, 6.168], [8.492, 1.073, 5.395], [7.063, 4.68, 10.792], [8.86, 0.151, 9.816], [9.005, 6.386, 10.006], [3.309, 4.565, 8.412], [6.03, 0.002, 5.294], [0.724, 1.404, 5.318], [4.386, 4.712, 10.77], [3.582, 2.741, 23.015], [5.332, 3.858, 23.296], [0.085, 5.268, 22.814], [5.325, 5.229, 24.765], [1.969, 9.286, 21.081], [6.835, 0.345, 20.842], [5.307, 3.091, 19.536], [7.085, 1.275, 24.406], [7.082, 0.018, 22.824], [7.282, 6.78, 16.243], [1.831, 10.478, 24.778], [2.914, 5.178, 17.09], [7.079, 7.992, 23.007], [6.024, 4.604, 18.325], [3.448, 9.714, 18.92], [0.159, 9.043, 19.241], [8.584, 8.18, 15.336], [3.645, 0.283, 20.687], [10.458, 5.356, 20.775], [2.105, 8.02, 19.182], [3.57, 5.269, 22.814], [1.772, 2.74, 19.445], [8.836, 3.856, 23.299], [8.829, 5.231, 24.766], [10.347, 1.634, 19.493], [1.6, 6.62, 20.622], [8.837, 10.479, 24.776], [5.332, 10.479, 24.779], [5.33, 9.109, 23.306], [3.368, 5.501, 20.677], [3.579, 0.017, 22.822], [1.471, 6.47, 17.858], [0.084, 2.742, 23.017], [3.576, 6.52, 24.4], [1.832, 3.859, 23.303], [8.897, 2.951, 19.035], [0.084, 0.019, 22.818], [0.078, 7.993, 23.01], [5.336, 2.422, 24.826], [1.824, 7.672, 24.829], [5.009, 4.25, 21.062], [3.194, 4.346, 18.939], [5.373, 9.513, 21.122], [3.583, 1.272, 24.406], [4.439, 6.17, 16.639], [8.83, 4.272, 17.448], [5.9, 0.502, 17.418], [1.835, 2.421, 24.833], [5.33, 7.669, 24.828], [9.222, 6.85, 20.752], [8.808, 9.68, 21.122], [7.077, 6.522, 24.395], [5.23, 1.525, 21.066], [7.075, 5.268, 22.81], [8.694, 8.183, 19.484], [8.83, 9.11, 23.302], [0.084, 1.27, 24.406], [9.075, 3.855, 20.938], [3.822, 6.967, 19.452], [0.266, 10.465, 20.677], [7.086, 2.742, 23.012], [8.826, 7.671, 24.827], [8.249, 1.477, 17.559], [1.854, 1.294, 20.888], [1.828, 9.11, 23.303], [3.578, 7.992, 23.016], [3.472, 0.984, 16.523], [1.799, 4.045, 21.125], [1.829, 5.23, 24.776], [8.833, 2.422, 24.833], [7.528, 10.047, 19.028], [0.078, 6.523, 24.4], [6.966, 7.243, 19.071], [9.752, 2.25, 11.238], [0.273, 4.329, 18.937], [10.171, 5.526, 17.252], [3.646, 1.904, 19.242], [4.259, 9.727, 17.108], [9.747, 6.328, 15.388], [1.676, 7.36, 14.773], [6.127, 6.416, 17.621], [3.553, 3.463, 16.141], [10.295, 2.516, 12.7], [2.451, 8.86, 16.787], [5.712, 9.765, 13.965], [1.165, 3.278, 12.468], [5.901, 0.831, 13.878], [9.398, 6.997, 17.94], [5.308, 8.352, 17.425], [7.003, 9.045, 14.224], [7.416, 0.214, 17.592], [9.378, 3.191, 13.605], [1.891, 9.91, 14.403], [5.223, 9.418, 12.501], [10.377, 8.954, 15.866], [0.286, 1.1, 13.164], [7.172, 2.213, 19.798], [4.659, 9.516, 15.014], [8.832, 7.231, 11.807], [2.674, 2.22, 16.222]]}, "structure_after_r2SCAN": {"cell_angstrom": [10.5, 10.5, 30.0], "elements": "O Si O O O Si Si Si Si O O Si O O O O Si O O O O O O Si O Si O O O O O Si O O O O Si O O Si O O Si O Si Si O O O Si Si Si Si O Si Si O Si O O O Si Si O O O O O O O O O O Hf O O O Hf Hf Hf O O O Hf O O O O Hf Hf Hf Hf O Hf Hf O O O O O Hf Hf O O O Hf Hf Hf O O O O O O O Hf O O O O O O O Hf O O Hf Hf Hf O O Hf O O O O Hf O O O O O O Hf O O O Nb O Nb O O Nb O P O P O O O O O P O O O O O O O Nb P", "tags": "1001110111111100000110001101011101111010101110000101000111010000011100012222111221212111111121221122212122212222111211122112121221112211221122121111111111111111111111111111", "positions_angstrom": [[5.073, 1.71, 11.335], [4.524, 10.298, 5.83], [1.972, 4.996, 6.376], [3.41, 0.122, 9.825], [0.51, 5.88, 12.891], [1.828, 0.961, 13.559], [3.104, 3.962, 6.947], [0.743, 6.294, 14.453], [5.551, 8.378, 11.164], [0.059, 7.924, 10.868], [1.266, 5.156, 15.52], [1.586, 4.93, 12.148], [2.784, 0.993, 12.276], [7.541, 2.395, 9.664], [4.598, 0.019, 7.468], [3.506, 0.895, 5.167], [0.924, 6.164, 6.842], [7.426, 4.479, 6.224], [9.435, 8.549, 8.54], [2.082, 2.212, 14.596], [7.092, 7.933, 11.34], [1.912, 10.171, 6.772], [0.801, 6.593, 8.411], [9.848, 1.529, 6.175], [8.257, 5.671, 12.77], [6.99, 4.731, 12.406], [3.828, 8.836, 5.606], [7.54, 0.97, 11.872], [4.62, 3.964, 6.28], [1.674, 2.694, 17.077], [1.8, 5.001, 10.553], [10.184, 7.359, 9.38], [3.237, 8.404, 8.125], [2.9, 2.614, 10.164], [5.675, 5.542, 12.914], [3.002, 5.346, 12.843], [3.553, 1.329, 10.897], [7.57, 10.186, 7.424], [6.67, 3.224, 12.908], [2.565, 8.672, 6.65], [9.278, 8.255, 13.224], [9.697, 3.078, 6.581], [6.247, 1.75, 12.451], [4.43, 7.23, 11.405], [4.365, 5.737, 12.018], [2.15, 1.126, 6.05], [9.974, 0.565, 7.488], [9.91, 5.659, 6.458], [6.497, 2.114, 6.811], [3.097, 4.196, 9.941], [7.138, 0.727, 6.24], [8.421, 1.458, 10.62], [8.919, 4.444, 6.929], [8.658, 4.427, 8.548], [4.135, 9.626, 8.753], [7.36, 3.987, 9.396], [5.334, 8.996, 9.677], [1.489, 8.951, 15.361], [6.092, 4.233, 8.426], [8.014, 9.876, 16.401], [2.488, 2.455, 6.946], [8.942, 10.105, 8.306], [6.124, 3.7, 6.882], [1.508, 7.546, 6.168], [8.492, 1.073, 5.395], [7.084, 4.688, 10.791], [8.861, 0.163, 9.812], [8.99, 6.416, 9.964], [3.309, 4.565, 8.412], [6.03, 0.002, 5.294], [0.724, 1.404, 5.318], [4.374, 4.689, 10.786], [3.656, 3.04, 22.726], [5.406, 4.156, 23.008], [0.159, 5.566, 22.526], [5.399, 5.527, 24.476], [2.046, 9.563, 20.796], [6.906, 0.615, 20.562], [5.366, 3.346, 19.282], [7.159, 1.573, 24.117], [7.157, 0.316, 22.535], [7.367, 6.969, 16.038], [1.905, 10.777, 24.489], [3.008, 5.412, 16.819], [7.154, 8.29, 22.718], [6.102, 4.832, 18.062], [3.538, 9.967, 18.668], [0.232, 9.288, 18.968], [8.637, 8.364, 15.153], [3.714, 0.56, 20.418], [10.519, 5.65, 20.498], [2.172, 8.292, 18.874], [3.644, 5.567, 22.526], [1.836, 3.002, 19.197], [8.91, 4.155, 23.01], [8.903, 5.53, 24.477], [10.405, 1.887, 19.227], [1.662, 6.887, 20.304], [8.912, 10.777, 24.487], [5.407, 10.778, 24.49], [5.404, 9.408, 23.017], [3.436, 5.778, 20.392], [3.653, 0.316, 22.533], [1.548, 6.676, 17.578], [0.159, 3.04, 22.728], [3.65, 6.818, 24.111], [1.907, 4.157, 23.014], [8.957, 3.198, 18.77], [0.158, 0.318, 22.529], [0.152, 8.292, 22.721], [5.41, 2.72, 24.537], [1.899, 7.97, 24.541], [5.079, 4.53, 20.782], [3.276, 4.598, 18.671], [5.444, 9.793, 20.833], [3.658, 1.571, 24.117], [4.518, 6.413, 16.364], [8.901, 4.489, 17.19], [5.97, 0.722, 17.107], [1.909, 2.72, 24.544], [5.404, 7.968, 24.539], [9.291, 7.154, 20.553], [8.877, 9.96, 20.838], [7.151, 6.82, 24.106], [5.3, 1.8, 20.8], [7.149, 5.566, 22.522], [8.76, 8.426, 19.235], [8.904, 9.408, 23.013], [0.158, 1.569, 24.117], [9.138, 4.147, 20.656], [3.896, 7.22, 19.143], [0.333, 10.726, 20.391], [7.16, 3.041, 22.723], [8.9, 7.97, 24.538], [8.303, 1.73, 17.28], [1.916, 1.564, 20.624], [1.902, 9.408, 23.014], [3.652, 8.291, 22.727], [3.528, 1.187, 16.276], [1.869, 4.331, 20.851], [1.903, 5.528, 24.488], [8.908, 2.721, 24.544], [7.587, 10.3, 18.748], [0.152, 6.822, 24.111], [7.05, 7.464, 18.845], [9.697, 2.336, 11.177], [0.35, 4.573, 18.679], [10.252, 5.736, 17.031], [3.708, 2.158, 18.976], [4.356, 9.949, 16.891], [9.81, 6.539, 15.184], [1.75, 7.537, 14.57], [6.19, 6.644, 17.403], [3.624, 3.67, 15.897], [10.244, 2.595, 12.636], [2.501, 9.017, 16.656], [5.668, 9.82, 13.821], [1.08, 3.398, 12.388], [5.81, 0.886, 13.771], [9.474, 7.202, 17.738], [5.412, 8.584, 17.226], [6.975, 9.14, 14.08], [7.492, 0.46, 17.314], [9.319, 3.218, 13.565], [1.946, 10.085, 14.309], [5.188, 9.465, 12.367], [10.442, 9.092, 15.711], [0.286, 1.19, 13.06], [7.24, 2.467, 19.527], [4.6, 9.545, 14.846], [8.828, 7.216, 11.758], [2.737, 2.435, 16.002]]}, "run_times": ["melt and quench of 2 cells with the learned potential PET-MAD, 64 runs (172 atoms): 2,159 to 6,848 s each on 4 vCPUs (AMD EPYC, Intel Xeon).", "r²SCAN relaxation, 127 runs (172 atoms): 137 to 785 s each on 16 vCPUs (AMD EPYC, Intel Xeon).", "HSE06 single point, 4 runs (172 atoms): 536 to 922 s each on 16 vCPUs (AMD EPYC, Intel Xeon)."]}